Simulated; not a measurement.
{"step": "Al(iPr-amd)I2* → AlI2* + iPr-amd*", "abbreviations": {"iPr-amd": "N,N'-diisopropylacetamidinate, C8H17N2"}, "face": "η₂-CuAl(001)", "about": "Part of a network of reactions for the thermal atomic layer deposition of CuAl on itself. The slab was cut from the crystal at rev-vdW-DF2's lattice (a = 12.064, b = 4.085, c = 6.914 Å), and is 11.3 Å thick, with its lowest 70% of atoms held and Al and Cu outermost. That cell is monoclinic, with β = 124.9°. In rev-vdW-DF2 it had the lowest surface energy of 43 endings of 6 low-index faces that aren't polar, each in its smallest cell, at chemical potentials midway between those of the film's equilibria with its two neighbouring solids. In rev-vdW-DF2's tests of this slab with Cl, CO and an adatom, a finer k-mesh than the energies' moved an energy of adsorption by up to 0.02 eV (1.6%), a wider cell (where the site was the same) by 0.01 eV (1.1%), and more held layers by 0.05 eV (3.6%), where the percentages are of those energies' mean size. The film is taken to be this form of the crystal, though it may grow in another, or be amorphous.", "method": "Plane-wave PAW DFT in our DFT code. rev-vdW-DF2 made the structures and vibrations, from starts that learned potentials proposed, and r²SCAN+rVV10, optB88-vdW and RPBE are single points on those structures. optB88-vdW is close kin to rev-vdW-DF2, so their agreement shows little, and RPBE has no dispersion, so it binds large fragments too weakly. A star marks what is adsorbed. Each fragment is alone in its cell on a clean face, where a film that grows is crowded and rough. Energies are electronic, with no zero-point energy unless they say so. The slab is Al72Cu66, with its lowest 96 atoms held, in a cell of 1.48 nm² by 30 Å, with a dipole correction. Its k-mesh is 2×2 shifted for structures and 3×3 shifted for energies, which are extrapolated from a Gaussian smearing of 0.2 eV. Each energy had a search for lower electronic states. rev-vdW-DF2's also tested for a magnet, and the other methods have spin only where it found one. Wavenumbers are with the slab held still, so by the reduced mass the stretch of a bond to one of its atoms is too low, by up to about half where that atom is much the lighter. Reactants and products are each at their lowest found, and apart, from runs that aren't among those timed here. Free molecules and solids were relaxed in rev-vdW-DF2 too, in cells and meshes of their own, and each method has one cutoff for them and the slab. Atoms count as bonded within 1.22 times the sum of their covalent radii plus 0.1 Å, and hollows of different stacking aren't told apart.", "search": "The learned potential PET-MAD began 32 scans, and refined the lowest, which it also tried at 24 other places. Another learned potential climbed from 32 copies of the lowest tops. DFT tried 2 of the lowest paths, and a lower one may exist. Moves between sites and conformers are taken to be faster than the step. One calculator jumped between all these structures, which is the likely cause of any warning on its trajectory's energy.", "known_errors": ["Against 15 barriers of small molecules on Ru, Rh, Ir and NiAl, derived from measurements (three are those of functionals that match molecular beams, one of them RPBE), the mean absolute error was 0.41 eV (46% of the mean size) in rev-vdW-DF2, 0.50 (55%) in r²SCAN+rVV10, 0.35 (39%) in optB88-vdW and 0.16 (18%) in RPBE. On average rev-vdW-DF2 put the 7 from the gas 0.56 eV (77%) too low, the 5 splittings on the surface 0.29 eV (31%) too low and the 3 recombinations 0.28 eV (22%) too high. In rev-vdW-DF2, 29 differences between them of over 0.2 eV (0.87 on average) were 58% off, and 86% had the right sign. So rev-vdW-DF2 missed our pass mark (0.2 eV and 25%, with differences under 50% off and 85% right in sign). RPBE met it. Trends between faces are barely tested. No measured case had a halogen, a precursor or a large ligand, or was on Mo or a silicide.", "In all 26 whole reactions that were checked against tabulated enthalpies (of metal halides, carbonyls and RuO₄), all four methods put the way from the gaseous precursor to the film too far uphill, by a mean 1.6 to 1.9 eV a molecule (47% to 57% of the mean size). Their spread doesn't show this error, and how it's shared among the steps is unknown.", "A random 162 steps were searched again on PET-MAD alone, about three times as hard and from another seed. In rev-vdW-DF2 its top was over 0.1 eV lower (about 14% of a typical barrier) in 24, and that much higher in 11. Only 10 of the lower ones were converged saddles that lead to the products, and those were at most 0.5 eV lower.", "As a test of the program alone, VASP made r²SCAN+rVV10 single points on the same structures for 1099 steps of smaller fragments without spin. Its barriers differed from our DFT code's by a mean 0.004 eV (0.6% of their mean size), and by at most 0.03."], "outcome": "The top is a saddle that was converged on DFT's forces, with a negative curvature along its mode. DFT relaxations from its two sides gave the structures before and after it. Those could stop at 0.05 eV/Å, so either may be a shelf and no true minimum.", "top_above_the_reactants_eV": {"rev-vdW-DF2": 0.42, "r²SCAN+rVV10": 0.46, "optB88-vdW": 0.4, "RPBE": 0.51, "range": "0.11 eV, 25% of their mean size (0.06 eV without RPBE)"}, "top_above_the_free_molecule_eV": {"rev-vdW-DF2": -1.57, "r²SCAN+rVV10": -1.61, "optB88-vdW": -1.76, "RPBE": 0.57, "range": "2.33 eV, 169% of their mean size (0.19 eV without RPBE)", "signs": "differ, but only by RPBE's"}, "reaction_energy_eV": {"rev-vdW-DF2": -0.14, "r²SCAN+rVV10": -0.1, "optB88-vdW": -0.12, "RPBE": -0.29, "range": "0.19 eV, 117% of their mean size (0.04 eV without RPBE)", "signs": "agree"}, "rates": {"about": "By transition-state theory, at kT/h over the highest in free energy of the top and the two sides, with no tunnelling, diffusion or count of equivalent paths. Where two fragments meet, a constant is per site, and is to be multiplied by both coverages. The adsorbate's atoms vibrate harmonically on a rigid slab, with imaginary modes and those under 50 cm⁻¹ raised to that, which understates the entropy of what is loosely bound.", "°C": [200, 300, 400], "forward": {"rev-vdW-DF2_zero_point_change_to_the_top_eV": -0.03, "rev-vdW-DF2_prefactor_over_the_top_at_300_°C_per_s": "2.5e+12", "log10_rate_constant_per_s": {"rev-vdW-DF2": [8.2, 9.0, 9.5], "r²SCAN+rVV10": [7.8, 8.6, 9.2], "optB88-vdW": [8.4, 9.1, 9.6], "RPBE": [7.3, 8.2, 8.8], "range": [1.1, 0.9, 0.8], "range_without_RPBE": [0.6, 0.5, 0.4]}}, "backward": {"rev-vdW-DF2_zero_point_change_to_the_top_eV": 0.0, "rev-vdW-DF2_prefactor_over_the_top_at_300_°C_per_s": "6.3e+11", "log10_rate_constant_per_s": {"rev-vdW-DF2": [5.9, 6.9, 7.6], "r²SCAN+rVV10": [5.9, 6.9, 7.6], "optB88-vdW": [6.3, 7.2, 7.9], "RPBE": [3.4, 4.8, 5.9], "range": [2.9, 2.4, 2.0], "range_without_RPBE": [0.4, 0.3, 0.3]}}, "from_the_gas": {"about": "Of an ideal gas that is trapped at every collision, and then either leaves or takes this step, on 15 sites a nm².", "collisions_per_site_and_s_at_10_Pa": [3900.0, 3600.0, 3300.0], "log10_chance_per_collision": {"rev-vdW-DF2": [0.0, 0.0, 0.0], "r²SCAN+rVV10": [0.0, 0.0, 0.0], "optB88-vdW": [0.0, 0.0, 0.0], "RPBE": [-14.1, -12.9, -12.0], "range": [14.1, 12.9, 12.0], "range_without_RPBE": [0.0, 0.0, 0.0]}}}, "in_rev-vdW-DF2": {"apart": {"Al(iPr-amd)I2*": "Al to 2 Al and 1 Cu; N to 1 Al; I to 1 Al (×2)", "AlI2*": "Al to 3 Al and 2 Cu; I to 1 Al (×2)", "iPr-amd*": "N to 1 Al (×2)"}, "along_the_path": {"before": {"eV_against_the_top_on_the_structures_mesh": -0.02, "parting_Al1–N7_Å": 2.18, "bonded": "Al to 2 Al and 1 Cu; N to 1 Al (×2); I to 1 Al"}, "top": {"eV_against_the_top_on_the_structures_mesh": 0.0, "parting_Al1–N7_Å": 2.52, "bonded": "Al to 2 Al and 1 Cu; N to 1 Al (×2); I to 1 Al"}, "after": {"eV_against_the_top_on_the_structures_mesh": -0.52, "parting_Al1–N7_Å": 4.34, "bonded": "Al to 2 Al and 1 Cu; N to 1 Al (×2); I to 1 Al"}}, "at_the_top": {"bonds_to_the_slab_Å": {"Al1–Cu(s)": [2.3], "Al1–Al(s)": [3.01, 3.12], "N7–Al(s)": [2.06], "N18–Al(s)": [1.98], "I30–Al(s)": [2.82]}, "own_bonds_Å": {"C2–C6": 1.51, "C6–N7": 1.38, "N7–C8": 1.52, "C8–C10": 1.53, "C8–C14": 1.54, "C6–N18": 1.33, "N18–C19": 1.5, "C19–C21": 1.53, "C19–C25": 1.53, "Al1–I29": 2.56, "Al1–I30": 2.8}, "bader_charge_e": -0.88, "bader_charges_e": {"Al1": 1.6, "C2": 0.02, "C6": 0.96, "N7": -1.36, "C8": 0.27, "C10": 0.01, "C14": 0.02, "N18": -1.33, "C19": 0.28, "C21": 0.02, "C25": 0.01, "I29": -0.71, "I30": -0.73}, "work_function_eV": {"clean": 4.1, "with_it": 3.68}, "d_band_centre_of_the_bonded_atoms_when_clean_eV": -3.42, "largest_move_of_a_slab_atom_Å": 0.51, "wavenumbers_cm-1": "87i 24 30 36 51 60 69 73 84 90 106 122 140 146 153 166 179 191 198 209 219 235 295 307 322 346 373 387 414 432 436 483 561 593 701 743 790 864 895 905 906 926 937 978 998 1011 1093 1106 1113 1127 1140 1153 1262 1292 1293 1338 1351 1354 1358 1372 1376 1398 1414 1416 1424 1425 1429 1437 1443 1446 1462 1471 1497 2724 2817 2916 2937 2944 2952 2979 2983 2997 3002 3011 3015 3021 3026 3031 3061 3157", "structure_Å": "Al1 0.00 0.00 2.19; C2 2.73 1.80 4.37; H3 2.81 2.86 4.65; H4 3.61 1.29 4.76; H5 1.85 1.38 4.85; C6 2.62 1.66 2.87; N7 1.44 2.07 2.28; C8 0.60 3.14 2.96; H9 -0.26 3.23 2.26; C10 1.31 4.50 2.95; H11 2.23 4.50 3.55; H12 0.63 5.27 3.35; H13 1.56 4.80 1.92; C14 -0.01 2.87 4.34; H15 -0.95 3.44 4.40; H16 -0.28 1.81 4.50; H17 0.63 3.19 5.17; N18 3.62 1.12 2.17; C19 4.82 0.53 2.84; H20 5.43 0.19 1.97; C21 4.55 -0.77 3.60; H22 5.51 -1.24 3.85; H23 3.99 -1.47 2.96; H24 3.98 -0.64 4.53; C25 5.74 1.53 3.55; H26 5.82 2.46 2.97; H27 5.43 1.79 4.57; H28 6.75 1.09 3.62; I29 0.68 -1.41 4.22; I30 -2.64 0.71 2.80; Al(s) 0.96 2.11 0.27; Cu(s) 0.06 -0.25 -0.09; Al(s) -1.98 1.20 0.10; Al(s) 4.12 1.21 0.26"}}, "notes": ["Whatever has over nine atoms other than H is in a wider cell than the rest. Each energy is taken against its own cell's clean slab.", "No barrier was sought between the gas and its adsorbed state."], "run_times": ["a search for a fragment's poses with the learned potential PET-MAD (168 atoms): 1,613 s on 16 vCPUs (AMD EPYC).", "a search for a step's saddles with the learned potential PET-MAD (168 atoms): 4,283 s on 16 vCPUs (AMD EPYC).", "rev-vdW-DF2 search for a saddle and its ends in our DFT code, with the learned potential PET-MAD choosing the steps (168 atoms): 2,255 s on 16 vCPUs (Intel Xeon).", "rev-vdW-DF2 relaxation of a slab in our DFT code (138 atoms): 83 s on 16 vCPUs (AMD EPYC).", "rev-vdW-DF2 single point on a slab in our DFT code, with a search for lower electronic states, 2 runs (138 atoms): 58 to 892 s each on 16 vCPUs (AMD EPYC, Intel Xeon).", "r²SCAN+rVV10 single point on a slab in our DFT code, with a search for lower electronic states, 2 runs (138 to 168 atoms): 285 to 311 s each on 16 vCPUs (AMD EPYC).", "optB88-vdW single point on a slab in our DFT code, with a search for lower electronic states, 2 runs (138 to 168 atoms): 113 to 238 s each on 16 vCPUs (AMD EPYC, Intel Xeon).", "RPBE single point on a slab in our DFT code, with a search for lower electronic states, 2 runs (138 to 168 atoms): 94 to 166 s each on 16 vCPUs (AMD EPYC, Intel Xeon).", "searches for saddles and their ends with a learned potential, and not DFT (168 atoms): 28 s on one shared H100.", "a run of our DFT code that needed more memory (168 atoms): 1,099 s on 16 vCPUs (AMD EPYC).", "rev-vdW-DF2 single point on a slab in our DFT code, with a search for lower electronic states (168 atoms): 312 s on 32 vCPUs (AMD EPYC).", "rev-vdW-DF2 force constants of an adsorbate by finite differences in our DFT code, 5 runs (168 atoms): 1,145 to 2,473 s each on 16 vCPUs (AMD EPYC, Intel Xeon)."]}